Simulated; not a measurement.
{"formula": "Co2As2O7", "space_group": "Cm", "property": "phonon spectrum", "method": {"name": "harmonic phonons by finite displacements in r²SCAN+U", "program": "The DFT code for the forces and phonopy 4.13 for the interpolation, with our own scripts for the force constants and sums", "known_error": "In our tests of r²SCAN on magnetic insulators, mostly with a U, the highest optical frequency at Γ, without any longitudinal shift, was typically 1% from the measured one and at worst 35% (17 crystals), and the entropy, which lacks the spins' part, up to 22% too low (4)."}, "notes": ["The force constants are from frozen waves at 8 distinct wavevectors, on a superlattice that is at least 9 Å across.", "Its magnetic state has less symmetry than its space group, as has any distortion that comes with it, which can split modes, and where it makes two kinds of one named point, the softer is listed.", "The LO–TO splitting is from Born charges and ε∞ found by perturbation theory with PBEsol+U, on the crystal as relaxed in PBEsol+U, with a U of 3.32 eV on Co, so the longitudinal modes and the highest frequency are less sure than the rest.", "The optical frequencies at Γ are without the shift of the longitudinal modes.", "The sums over the modes are given whether or not the crystal survives to each temperature, and leave out anharmonicity, thermal expansion and the spins' part.", "An instability between the calculated wavevectors could be missed, as could a weak one to a uniform strain.", "The Debye temperature is that of a Debye spectrum with the same mean frequency, and can lie far from the usual one, which rests on the sound waves.", "Wavevectors q are in the reciprocal axes of the conventional cell. After ≡ comes the shortest equivalent one.", "The remaining notes are on the crystal's structure and ground state.", "In our tests on oxides, the gap in r²SCAN with a U missed measured ones by 0.5 eV on average, and was about as often too wide as too narrow.", "r²SCAN+U can choose the wrong magnetic order, or give one to a crystal that really has none."], "caution": "Some of these results are doubtful; see the notes after them.", "values": {"has_imaginary_modes": false, "highest_frequency_cm-1": 1010, "optical_frequencies_at_gamma_cm-1": [41, 111, 140, 149, 151, 185, 191, 196, 207, 252, 255, 295, 305, 310, 333, 357, 357, 373, 387, 425, 434, 501, 501, 771, 797, 806, 831, 857, 862, 965], "highest_longitudinal_frequency_at_gamma_cm-1": 1010, "frequencies_at_zone_boundary_cm-1": {"q = (1/2, 1/2, 1/2)": [37, 79, 94, 111, 124, 138, 150, 166, 174, 187, 209, 226, 239, 252, 273, 292, 315, 336, 354, 360, 392, 410, 446, 468, 481, 495, 753, 805, 810, 848, 868, 887, 979], "q = (1, 0, 1/2) ≡ (0, 1, 1/2)": [41, 88, 97, 115, 118, 131, 138, 157, 162, 175, 180, 223, 259, 278, 279, 293, 309, 334, 340, 350, 395, 403, 438, 451, 465, 518, 771, 804, 809, 836, 865, 887, 968], "q = (1/2, 1/2, 0)": [47, 68, 82, 105, 112, 133, 144, 154, 172, 189, 214, 224, 233, 269, 292, 309, 321, 331, 350, 354, 384, 400, 440, 459, 498, 525, 768, 803, 831, 844, 860, 874, 994], "q = (0, 0, 1/2)": [68, 84, 98, 107, 131, 135, 137, 177, 187, 204, 208, 215, 239, 245, 262, 267, 308, 329, 352, 380, 396, 400, 417, 450, 491, 511, 790, 804, 809, 828, 858, 909, 977], "q = (1, 0, 0) ≡ (0, 1, 0)": [89, 94, 115, 117, 118, 128, 147, 170, 179, 182, 201, 228, 248, 255, 270, 273, 330, 335, 339, 346, 385, 400, 427, 440, 493, 525, 784, 804, 806, 837, 853, 907, 972]}, "dispersion_cm-1": {"(ζ, 0, 0)": {"ζ = 0": [0, 0, 0, 41, 119, 140, 149, 154, 185, 191, 196, 229, 255, 256, 305, 310, 331, 334, 357, 362, 374, 387, 434, 487, 501, 534, 777, 806, 823, 837, 858, 862, 1000], "ζ = 1/2*": [61, 70, 78, 89, 119, 135, 143, 155, 159, 184, 204, 228, 255, 261, 301, 305, 322, 333, 341, 359, 389, 395, 439, 458, 502, 531, 775, 807, 817, 845, 851, 883, 996], "ζ = 1": [89, 94, 115, 117, 118, 128, 147, 170, 179, 182, 201, 228, 248, 255, 270, 273, 330, 335, 339, 346, 385, 400, 427, 440, 493, 525, 784, 804, 806, 837, 853, 907, 972]}, "(0, ζ, 0)": {"ζ = 0": [0, 0, 0, 62, 111, 142, 149, 151, 185, 192, 203, 207, 252, 264, 295, 308, 311, 333, 357, 364, 373, 400, 425, 453, 501, 510, 771, 797, 831, 853, 857, 893, 965], "ζ = 1/2*": [47, 66, 74, 108, 118, 140, 145, 158, 176, 199, 208, 212, 229, 272, 281, 295, 321, 336, 348, 349, 382, 396, 432, 444, 496, 518, 776, 796, 827, 840, 856, 900, 968], "ζ = 1": [89, 94, 115, 117, 118, 128, 147, 170, 179, 182, 201, 228, 248, 255, 270, 273, 330, 335, 339, 346, 385, 400, 427, 440, 493, 525, 784, 804, 806, 837, 853, 907, 972]}, "(0, 0, ζ)": {"ζ = 0": [0, 0, 0, 41, 114, 140, 149, 153, 186, 191, 196, 241, 255, 258, 304, 305, 325, 337, 357, 358, 382, 387, 425, 434, 501, 502, 772, 806, 828, 850, 862, 887, 974], "ζ = 1/4*": [49, 53, 64, 101, 119, 131, 147, 153, 189, 191, 208, 229, 238, 250, 287, 299, 312, 335, 352, 370, 391, 395, 420, 440, 497, 507, 778, 807, 816, 839, 860, 900, 975], "ζ = 1/2": [68, 84, 98, 107, 131, 135, 137, 177, 187, 204, 208, 215, 239, 245, 262, 267, 308, 329, 352, 380, 396, 400, 417, 450, 491, 511, 790, 804, 809, 828, 858, 909, 977]}}, "density_of_states": {"bin_width_cm-1": 100, "percent_of_modes": [9, 22, 17, 17, 11, 3, 0, 3, 14, 3, 0]}, "mean_frequency_cm-1": 386, "mean_frequency_by_element_cm-1": {"Co": 186, "As": 326, "O": 461}, "debye_temperature_of_the_mean_frequency_K": 741, "widest_gap_cm-1": 211, "branch_groups": [{"branches": 22, "range_cm-1": [0, 410], "kinetic_energy_percent": {"O": 53, "Co": 27, "As": 21}}, {"branches": 4, "range_cm-1": [416, 541], "kinetic_energy_percent": {"O": 84, "As": 13}}, {"branches": 6, "range_cm-1": [752, 909], "kinetic_energy_percent": {"O": 86, "As": 14}}, {"branches": 1, "range_cm-1": [965, 1010], "kinetic_energy_percent": {"O": 95}}], "zero_point_energy_meV_per_atom": 71.8, "vibrational_free_energy_meV_per_atom": {"50 K": 72, "100 K": 70, "200 K": 60, "298 K": 42, "600 K": -46, "1000 K": -218}, "vibrational_entropy_J_per_K_mol_atoms": {"50 K": 1.7, "100 K": 5.7, "200 K": 13.7, "298 K": 20.4, "600 K": 34.9, "1000 K": 46.9}, "isochoric_heat_capacity_J_per_K_mol_atoms": {"50 K": 3.4, "100 K": 8.4, "200 K": 14.9, "298 K": 18.4, "600 K": 22.7, "1000 K": 24.0}, "isochoric_specific_heat_at_298_K_J_per_g_K": 0.533, "mean_on_site_force_constant_N_per_m": {"Co": 146, "As": 744, "O": 273}, "rms_displacement_along_one_axis_at_298_K_Å": null, "rms_displacement_along_one_axis_at_0_K_Å": null, "rms_displacement_by_axis_at_298_K_Å": null}, "structure": {"cell": {"a": 6.539, "b": 8.54, "c": 4.79, "beta": 102.24}, "sites": [["Co", "4b", 0, 0.1922, 0], ["As", "2a", 0.252, 0, 0.6052], ["As", "2a", 0.7212, 0, 0.4146], ["O", "2a", 0.1162, 0, 0.2645], ["O", "2a", 0.5135, 0, 0.5775], ["O", "2a", 0.9117, 0, 0.715], ["O", "4b", 0.2248, 0.3377, 0.2201], ["O", "4b", 0.2534, 0.168, 0.7908]], "relaxed_in": "r²SCAN+U (U = 2.3 eV on Co)", "starting_structure": "a calculated one from the Materials Project"}, "ground_state": {"method": "r²SCAN+U", "program": "dft", "energy_above_hull_meV_per_atom": 19, "magnetic_order": "antiferromagnetic"}, "notes_on_the_results": {"notes": ["No mode is imaginary at the wavevectors that were calculated. Between them the interpolation dips to 15i cm⁻¹ in a few modes, which is probably its own error.", "The zone's boundary is listed only where a wave doubles the cell. The softest mode there has 70% of its kinetic energy on O, 19% on As and 11% on Co. O moves furthest.", "The displacements are unsettled and may be far off, and the sums at 50 to 200 K are less sure than the rest, since they rest on the longest waves, which the interpolation makes too soft.", "The forces are those of its calculated antiferromagnetic order at 0 K.", "The dispersion's lines are in the reciprocal axes of the conventional cell, and run from Γ up to the wave that doubles the primitive cell. A point with * is interpolated, which is least sure for the lowest branches, and can make a real mode imaginary. At ζ = 0 the longitudinal modes have their shift for that direction. On a superlattice under 10 Å across, a low mode with * can be off by half or more, as one was in our test of HfVGe. The moments make some equivalent directions unlike. Each line is only one of those, and its indices don't say which. Here the interpolation may well make the lowest modes too soft.", "The remaining notes are on the crystal's structure and ground state.", "The crystal's relaxation began in space group P1 with 11 atoms in the primitive cell, and ended within 0.03 Å of the higher symmetry of space group Cm.", "Another structure of this formula, a measured one (COD 2104872) in space group P-1, lies 6 meV per atom below the crystal."]}, "run_times": {"this_property": ["r²SCAN+U single point, 298 runs (spin-polarised): from 15 s (22 atoms, 64 k-points) to 2.0 min (44 atoms, 32 k-points) on 16 vCPUs, summing to 4.9 h.", "PBEsol+U single point, 4 runs (22 atoms, spin-polarised): from 27 s (24 k-points, light settings) to 70 s (40 k-points) on 4 vCPUs (Intel Xeon), summing to 3.0 min.", "PBEsol+U search for the lowest filling of the orbitals, 2 runs (22 atoms, 12 k-points, spin-polarised, light settings): 41 s to 2.2 min each on 4 vCPUs (Intel Xeon).", "PBEsol+U relaxation, 2 runs (22 atoms, spin-polarised): 56 s (168 k-points, 2 steps) and 60 s (40 k-points, 9 steps) on 16 vCPUs (Intel Xeon).", "PBEsol+U single point with band energies, 2 runs (22 atoms, 168 k-points, spin-polarised): 30 s (bands at 29 k-points) and 1.8 min (bands at 143 k-points) on 16 vCPUs.", "PBEsol+U DFPT permittivity and Born charges with their ground state (22 atoms, 75 k-points, 144-point k-mesh for the field's response in a reduced basis, spin-polarised): 13 min on 16 vCPUs (Intel Xeon).", "phonopy, phonon spectrum and thermal properties from given force constants (11 atoms): 16 s on 4 vCPUs (Intel Xeon).", "phonopy, phonon density of states from given force constants (11 atoms): 6 s on 4 vCPUs (Intel Xeon).", "phonopy, phonon dispersion from given force constants (11 atoms): 2 s on 4 vCPUs (Intel Xeon).", "Together these used 84 vCPU-hours."]}}